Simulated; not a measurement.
{"formula": "Zr2V3W", "space_group": "R-3m", "property": "magnetic ground state among collinear orders", "method": {"name": "r²SCAN", "program": "dft", "known_error": "On metals of V to Ni other than oxides and halides in our tests, it told rightly whether a magnet has a net moment or is an antiferromagnet in 82 of 96, made strong magnets' net moments 14% too large on average, and gave moments to 13 of 22 that have no magnetic order. Its competing phases and elements may have used any of our builds. Put on one zero, their energies agreed within 0.13 meV per atom in nine of ten, but about one magnetic run in fifty ended in another state."}, "notes": ["The moments are spins alone, and a site's is that within a sphere whose radius is about 0.4 of its atom's shortest bond.", "The values with spin–orbit coupling rest on a further run, with no atom moved and the spins started along c. All the others leave it out.", "Moments that are too large can reverse the polarisation's sign, as they do in iron.", "In our tests r²SCAN made most magnetic metals' net moments too large, a few by over half. A weak moment can be several times too large, and even a large one may not be real."], "caution": "Some of these results are doubtful; see the notes after them.", "structure": {"cell": {"a": 5.343, "c": 12.446}, "sites": [["Zr", "6c", 0, 0, 0.3743], ["V", "9d", 0.5, 0, 0.5], ["W", "3a", 0, 0, 0]], "relaxed_in": "r²SCAN", "starting_structure": "a calculated one from the Alexandria database"}, "values": {"magnetic_order": "ferrimagnetic", "kind_of_order_is_decided_in_this_method": true, "net_moment_μB_per_formula_unit": 0.36, "magnetisation_T": 0.041, "site_moments_μB": {"V": [0.59, -0.92], "W": -0.03}, "spin_polarisation_at_fermi_level_percent": -1, "with_spin_orbit": {"sizes_of_spin_moments_μB": {"V": {"from": 0.57, "to": 0.89}}, "net_spin_moment_μB_per_formula_unit": 0.3}, "without_it_on_the_same_k_points": {"sizes_of_spin_moments_μB": {"V": {"from": 0.61, "to": 0.93}}, "net_spin_moment_μB_per_formula_unit": 0.35}, "list_of_orders": [{"order": "the ground state's order (spins opposed in 2/3 of the V–V pairs at 2.67 Å)", "energy_meV_per_magnetic_atom": -4.1}, {"order": "no moments", "energy_meV_per_magnetic_atom": 0}]}, "ground_state": {"method": "r²SCAN", "program": "dft", "energy_above_hull_meV_per_atom": 33}, "notes_on_the_results": {"notes": ["By their coarse meshes of k-points, the list's energies can be several meV off.", "The polarisation is averaged over about 0.1 eV, and is negative since it favours the minority spin.", "Spins are opposed in 2/3 of the V–V pairs at 2.67 Å. DFT often gives a metal weak moments that the real one lacks, so this one's may not be real.", "This is the lowest state found from eight collinear starts. The list's distances and energies, per V, are from rougher runs with fewer k-points, on the structure relaxed from parallel spins. With the two compared states relaxed and with the full k-points, this state lies 6.8 meV per V below the state without moments.", "In its magnetic order, a distortion strains the crystal by up to 0.4%, which is averaged out in the structure that is given."]}}